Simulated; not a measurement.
{"formula": "BaSrPdCu", "space_group": "R3m", "property": "Bader charges", "method": {"name": "r²SCAN+rVV10, with Bader's analysis of the density", "program": "our DFT code", "known_error": "In our tests on over 100 crystals, our DFT code's and VASP's mean charges of an element differed by 0.01 e in the median, and by about 0.3 e at most, in perchlorates, where our DFT code's match a calculation with all the electrons."}, "notes": ["A Bader charge is not an oxidation state: in a salt it's usually smaller, and in an alloy it also counts how the atoms share the space.", "Our own script averages the atoms' charges, and gives any maximum of the density on a bond between two like atoms of a non-metal or metalloid to those atoms.", "Electrons between the atoms, as in an electride, count as an atom's unless the density has a maximum there."], "structure": {"cell": {"a": 4.414, "c": 24.014}, "sites": [["Ba", "3a", 0, 0, 0], ["Sr", "3a", 0, 0, 0.1662], ["Pd", "3a", 0, 0, 0.7529], ["Cu", "3a", 0, 0, 0.4204]], "relaxed_in": "r²SCAN+rVV10", "starting_structure": "a calculated one from the Alexandria database"}, "values": {"mean_charges_e": {"Ba": 0.94, "Sr": 0.83, "Pd": -1.22, "Cu": -0.55}, "mean_basin_volumes_Å3": {"Ba": 40.3, "Sr": 40.8, "Pd": 31.1, "Cu": 22.9}}, "ground_state": {"method": "r²SCAN+rVV10", "program": "our DFT code", "energy_above_hull_meV_per_atom": 25, "magnetic_order": "none"}, "run_times": {"this_property": ["Our DFT code, r²SCAN+rVV10 single point with Bader charges (4 atoms, 1,728 k-points): 31 s on 4 vCPUs (AMD EPYC)."]}}